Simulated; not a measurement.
{"formula": "Sr4Pd3Ge", "space_group": "Pmm2", "property": "Bader charges", "method": {"name": "r²SCAN, with Bader's analysis of the density", "program": "our DFT code", "known_error": "In our tests on over 100 crystals, our DFT code's and VASP's mean charges of an element differed by 0.01 e in the median, and by about 0.3 e at most, in perchlorates, where our DFT code's match a calculation with all the electrons."}, "notes": ["Sites are numbered by element in the order of the structure's list, and are given only where an element's atoms differ by 0.05 e or more.", "A Bader charge is not an oxidation state: in a salt it's usually smaller, and in an alloy it also counts how the atoms share the space.", "Our own script averages the atoms' charges, and gives any maximum of the density on a bond between two like atoms of a non-metal or metalloid to those atoms.", "Electrons between the atoms, as in an electride, count as an atom's unless the density has a maximum there."], "values": {"mean_charges_e": {"Sr": 1.31, "Pd": -1.36, "Ge": -1.16}, "charges_of_unlike_sites_e": {"Pd1": -1.4, "Pd2": -1.42, "Pd3": -1.25}, "mean_basin_volumes_Å3": {"Sr": 21.8, "Pd": 35.2, "Ge": 34.4}}, "structure": {"cell": {"a": 4.455, "b": 4.545, "c": 11.216}, "sites": [["Sr", "1a", 0, 0, 0], ["Sr", "1b", 0, 0.5, 0.2893], ["Sr", "1c", 0.5, 0, 0.5077], ["Sr", "1d", 0.5, 0.5, 0.7796], ["Pd", "1a", 0, 0, 0.7135], ["Pd", "1b", 0, 0.5, 0.5722], ["Pd", "1c", 0.5, 0, 0.1888], ["Ge", "1d", 0.5, 0.5, 0.0933]], "relaxed_in": "r²SCAN", "starting_structure": "a calculated one from the Alexandria database"}, "ground_state": {"method": "r²SCAN", "program": "our DFT code", "energy_above_hull_meV_per_atom": 43, "magnetic_order": "none"}, "run_times": {"this_property": ["Our DFT code, r²SCAN single point with Bader charges (8 atoms, 384 k-points): 48 s on 4 vCPUs (AMD EPYC)."]}}